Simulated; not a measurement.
{"formula": "Al4Sb3As", "space_group": "P-43m", "property": "a dopant's or impurity's charge states, levels and formation energy", "of": {"defect": "interstitial Fe"}, "series": ["Guests between the atoms in Al4Sb3As (P-43m)", "Fe between the atoms in different crystals"], "results": {"r²SCAN+rVV10": {"method": {"name": "r²SCAN+rVV10 supercell at one k-point, searched from several starting structures in PBEsol, corrected for its size, and set against HSE06's band edges, with the energies of the states that are stable or nearly so from a larger supercell of 96 atoms at four k-points", "program": "VASP 6.6.1 for the supercells and the alignment of the band edges, and our DFT code for the host's permittivities, gap in HSE06 and competing phases, with our own scripts for the search, the relaxations and the size correction", "known_error": "As it's run here, against 10 measured levels of interstitials (all in Si or Ge), this method was 0.08 eV off on average, or 7% of the gap (18% at worst), where guessing mid-gap is 27% off. Any that it didn't find in the gap (2) count as at its edge. That passed our mark. The tests of the method as it's run here weren't blind: the calculation, and our rules for which values count, were refined after results on those cases had been seen, though nothing was fitted to them. Formation energies were checked only for 8 interstitial 3d metals in Si, and were 0.43 eV (16%) from measured ones on average, and mostly too low.", "formation_energies": "They are VASP's, all lowered by 0.01 eV, which is our DFT code's difference from it on single points at a charge of +1, each with its own elements. That is because VASP's PAW files here are lighter."}, "values": {"host_band_gap_in_HSE06_eV": 1.42, "stable_charges": [1, 0], "transition_levels": [{"charges": "+1/0", "above_valence_band_eV": 1.15, "below_conduction_band_eV": 0.28}], "formation_energy_with_fermi_level_at_valence_band_top_eV": {"+2": 1.13, "+1": 1.12, "0": 2.26, "-1": 4.01, "-2": 5.88}, "formation_energy_with_fermi_level_in_mid_gap_eV": 1.83, "growth_for_these_energies": {"favours_the_defect": "most", "chemical_potentials_from_elements_at_0_K_eV": {"Fe": -0.1}, "in_equilibrium_with": ["the phases into which the crystal would decompose, in its place", "elemental Sb", "solid Fe₂Al from Alexandria", "solid AlSb from the Materials Project"]}, "unpaired_electrons": {"+1": 3, "0": 2}, "capture_of_a_carrier": {"check_of_the_relaxation_energy": {"method": "r²SCAN+rVV10 in VASP, on its own structures, corrected for each cell's size", "in_the_first_supercell_at_one_k_point_eV": 0.18, "in_96_atoms_with_four_k_points_eV": 0.17}, "charge_before": 0, "captures": "hole", "zero_phonon_line_eV": 1.15, "relaxation_energy_eV": 0.18, "mean_phonon_energy_meV": 27, "huang_rhys_factor": 6.7, "classical_barrier_to_nonradiative_capture_eV": 1.28, "emission_peak_if_radiative_eV": 0.96, "emission_width_at_300_K_eV": 0.24}}, "bader_charges": {"method": "Bader's partition of r²SCAN+rVV10's density in our DFT code, on VASP's structures and spins, in units of e. They are usually much smaller than formal charges.", "by_the_cell's_charge": {"+1": {"guest": 0.32, "nearest_neighbours": [{"element": "Al", "count": 4, "mean_charge": 1.88, "in_the_perfect_crystal": 1.91}, {"element": "Sb", "count": 6, "mean_charge": -1.8, "in_the_perfect_crystal": -1.87}]}, "0": {"guest": 0.02, "nearest_neighbours": [{"element": "Al", "count": 4, "mean_charge": 1.87, "in_the_perfect_crystal": 1.91}, {"element": "Sb", "count": 6, "mean_charge": -1.84, "in_the_perfect_crystal": -1.87}]}}}, "second_code": {"method": "Our DFT code repeated the stable states in r²SCAN+rVV10 as single points on VASP's structures and spins, with its own PAW files and its own energies of the elements. It then searched each for a lower electronic state, with the spin free and the atoms held. The structures, the band edges, any change in a larger supercell and any hydrogen-like estimate are taken from the first calculation, so those aren't checked.", "levels_above_valence_band": {"(+1/0)": {"VASP_eV": 1.15, "dft_eV": 1.17, "difference_as_percent_of_the_gap": 1.8}}, "formation_energy_from_the_elements_in_mid_gap": {"VASP_eV": 1.74, "dft_eV": 1.73, "difference_as_percent": -0.3}, "search_by_charge": {"+1": "It found no state more than 0.05 eV lower.", "0": "It found no state more than 0.05 eV lower."}}}, "HSE06": {"method": {"name": "HSE06 supercell at one k-point, with the atoms relaxed from where r²SCAN+rVV10 left them after a search in PBEsol, and corrected for its size, with r²SCAN+rVV10's changes of energy in a larger supercell of 96 atoms at four k-points", "program": "Our DFT code, after the semilocal runs in VASP 6.6.1, with our own scripts for the search, the relaxations and the size correction", "known_error": "As it's run here, against 9 measured levels of interstitials (all in Si or Ge), this method was 0.13 eV off on average, or 12% of the gap (28% at worst), where guessing mid-gap is 26% off. Any that it didn't find in the gap (2) count as at its edge. That missed our pass mark, since it lacked over a fifth of the levels. It gave no value for 1 more. The tests of the method as it's run here weren't blind: the calculation, and our rules for which values count, were refined after results on those cases had been seen, though nothing was fitted to them."}, "values": {"host_band_gap_eV": 1.42, "stable_charges": [1, 0], "transition_levels": [{"charges": "+1/0", "above_valence_band_eV": 1.38, "below_conduction_band_eV": 0.05, "doubt": "One of its states may have a widely spread carrier, so it is less sure"}]}}, "DD-RSH-CAM": {"method": {"name": "DD-RSH-CAM supercell at one k-point, with the atoms relaxed from where r²SCAN+rVV10 left them after a search in PBEsol, and corrected for its size, with r²SCAN+rVV10's changes of energy in a larger supercell of 96 atoms at four k-points", "program": "Our DFT code, after the semilocal runs in VASP 6.6.1, with our own scripts for the search, the relaxations and the size correction", "known_error": "As it's run here, against 9 measured levels of interstitials (all in Si or Ge), this method was 0.23 eV off on average, or 20% of the gap (54% at worst), and mostly too high, where guessing mid-gap is 26% off. Any that it didn't find in the gap (2) count as at its edge. That missed our pass mark, since it lacked over a fifth of the levels. It gave no value for 1 more. The tests of the method as it's run here weren't blind: the calculation, and our rules for which values count, were refined after results on those cases had been seen, though nothing was fitted to them."}, "values": {"host_band_gap_eV": 1.47, "stable_charges": [2, 1, 0], "transition_levels": [{"charges": "+2/+1", "above_valence_band_eV": 0.81, "below_conduction_band_eV": 0.67}, {"charges": "+1/0", "above_valence_band_eV": 1.23, "below_conduction_band_eV": 0.25, "doubt": "One of its states may have a widely spread carrier, so it is less sure"}], "capture_of_a_carrier": {"check_of_the_relaxation_energy": {"method": "r²SCAN+rVV10 in VASP, on its own structures, corrected for each cell's size", "in_the_first_supercell_at_one_k_point_eV": 0.09, "in_96_atoms_with_four_k_points_eV": 0.09}, "charge_before": 1, "captures": "hole", "zero_phonon_line_eV": 0.81, "relaxation_energy_eV": 0.14, "mean_phonon_energy_meV": 37, "huang_rhys_factor": 3.8, "classical_barrier_to_nonradiative_capture_eV": 0.81, "emission_peak_if_radiative_eV": 0.67, "emission_width_at_300_K_eV": 0.21}}}}, "formation_energy_from_the_elements_in_mid_gap": {"about": "The guest comes from its element at 0 K, and any atom that it replaces returns to its own, so no compound limits their chemical potentials. The Fermi level is in the middle of HSE06's gap, and each method has its own lowest charge there. The elements have r²SCAN's structures and magnetic orders in each method, but for weak moments and moves worth under 0.05 eV, and any change that r²SCAN found in a larger supercell is added in each. Unless it's noted otherwise, the r²SCAN and rev-vdW-DF2 values are VASP's, shifted by our DFT code's difference from it on single points in r²SCAN. The HSE06 value comes from the same code and supercells as its levels, with no dispersion forces. The rev-vdW-DF2 value comes from single points in VASP on r²SCAN's structures and spins, at each charge within 0.5 eV of the lowest in r²SCAN. HSE06's and rev-vdW-DF2's formation energies haven't been checked against measurements. HSE06's value rests on elemental Fe, and a hybrid is poorly suited to a magnetic metal.", "r²SCAN+rVV10": {"program": "VASP, shifted towards our DFT code", "charge": 1, "energy_eV": 1.73}, "HSE06": {"program": "our DFT code", "charge": 1, "energy_eV": 1.15, "by_charge_with_fermi_level_at_valence_band_top_eV": {"+1": 0.44, "0": 1.82}}, "rev-vdW-DF2": {"program": "VASP, shifted towards our DFT code", "charge": 1, "energy_eV": 1.95}, "agreement": {"on_the_sign": "they agree", "spread_eV": 0.8, "spread_as_percent_of_the_mean_size": 50}}, "explaining_quantities": {"about": "These are for the first supercell, and the charges that came out stable, except those whose energy is only an estimate. Each functional relaxes from the last one's structure, and stops once it's predicted to gain under 8 meV more (16 in r²SCAN, after its first step), so distances may be a few hundredths of an Å off its own minimum, or still the last one's. One k-point can split bonds that should be equal, by as much as 6% for a soft centre in a narrow gap, and so a splitting of that size doesn't show a real distortion. A guest's move off its site may be false too. Orbitals are Kohn–Sham ones at the supercell's one k-point, which misses the band edges, and count from that functional's own valence-band top with no correction for the cell's charge, so they aren't transition levels. The nearest atoms needn't all be bonded.", "host_band_edges_on_r²SCAN+rVV10's_structure_with_the_mean_potentials_aligned": {"r²SCAN+rVV10": {"valence_band_top_eV": 0.0, "conduction_band_bottom_eV": 1.13}, "HSE06": {"valence_band_top_eV": -0.26, "conduction_band_bottom_eV": 1.17}}, "host_static_permittivity_in_r²SCAN_principal_values": [11.3, 11.3, 11.3], "r²SCAN+rVV10": {"moments_and_shares": "within VASP's atomic spheres", "by_charge": {"+1": {"nearest_atoms_Å": {"Al": [2.72, 2.74, 2.76, 2.78], "Sb": [2.97, 3.01, 3.02, 3.03, 3.04, 3.05]}, "largest_move_of_a_host_atom_Å": 0.08, "the_cell's_moment_μB": 3, "moment_on_the_guest_μB": 2.82, "highest_filled_orbital": {"eV": 0.11, "percent_on_the_guest": 85}, "lowest_empty_orbital": {"eV": 1.22, "percent_on_the_guest": 29}}, "0": {"no_atom_moved_in_this_functional": true, "nearest_atoms_Å": {"Al": [2.66, 2.68, 2.69, 2.7], "Sb": [3.01, 3.01, 3.01, 3.02, 3.03, 3.04]}, "largest_move_of_a_host_atom_Å": 0.06, "the_cell's_moment_μB": 2, "moment_on_the_guest_μB": 2.3, "highest_filled_orbital": {"eV": 0.77, "percent_on_the_guest": 86}, "lowest_empty_orbital": {"eV": 1.38, "percent_on_the_guest": 26}}}}, "HSE06": {"moments_and_shares": "Hirshfeld's and Voronoi's, in our DFT code", "by_charge": {"+1": {"nearest_atoms_Å": {"Al": [2.73, 2.75, 2.76, 2.81], "Sb": [2.97, 3.0, 3.02, 3.04, 3.04, 3.04]}, "largest_move_of_a_host_atom_Å": 0.11, "the_cell's_moment_μB": 3, "moment_on_the_guest_μB": 2.84, "highest_filled_orbital": {"eV": -0.29, "percent_on_the_guest": 54}, "lowest_empty_orbital": {"eV": 1.59, "percent_on_the_guest": 14}}, "0": {"nearest_atoms_Å": {"Al": [2.72, 2.75, 2.78, 2.83], "Sb": [2.97, 2.98, 3.01, 3.03, 3.03, 3.04]}, "largest_move_of_a_host_atom_Å": 0.12, "the_cell's_moment_μB": 4, "moment_on_the_guest_μB": 3.0, "highest_filled_orbital": {"eV": 1.32, "percent_on_the_guest": 14}, "lowest_empty_orbital": {"eV": 1.77, "percent_on_the_guest": 10}}}}, "DD-RSH-CAM": {"moments_and_shares": "Hirshfeld's and Voronoi's, in our DFT code", "by_charge": {"+2": {"nearest_atoms_Å": {"Al": [2.81, 2.81, 2.87, 2.87], "Sb": [3.0, 3.0, 3.0, 3.02, 3.02, 3.04]}, "largest_move_of_a_host_atom_Å": 0.15, "the_cell's_moment_μB": 4, "moment_on_the_guest_μB": 3.71, "highest_filled_orbital": {"eV": -0.6, "percent_on_the_guest": 1}, "lowest_empty_orbital": {"eV": 1.3, "percent_on_the_guest": 18}}, "+1": {"nearest_atoms_Å": {"Al": [2.74, 2.76, 2.77, 2.82], "Sb": [2.98, 3.01, 3.02, 3.05, 3.05, 3.05]}, "largest_move_of_a_host_atom_Å": 0.11, "the_cell's_moment_μB": 3, "moment_on_the_guest_μB": 3.01, "highest_filled_orbital": {"eV": -0.25, "percent_on_the_guest": 58}, "lowest_empty_orbital": {"eV": 1.67, "percent_on_the_guest": 13}}, "0": {"nearest_atoms_Å": {"Al": [2.89, 2.9, 2.91, 2.91], "Sb": [2.97, 2.97, 2.98, 2.98, 2.99, 3.0]}, "largest_move_of_a_host_atom_Å": 0.19, "the_cell's_moment_μB": 4, "moment_on_the_guest_μB": 3.78, "highest_filled_orbital": {"eV": 1.16, "percent_on_the_guest": 12}, "lowest_empty_orbital": {"eV": 1.97, "percent_on_the_guest": 2}}}}}, "structure": {"host": {"relaxed_in": "r²SCAN+rVV10", "relaxed_by": "our DFT code", "cell": {"a": 6.035}, "sites": [["Al", "4e", 0.2401, 0.2401, 0.2401], ["Sb", "3c", 0, 0.5, 0.5], ["As", "1a", 0, 0, 0]], "starting_structure": "an ordered model of a disordered alloy, made by putting other elements into a structure from the Materials Project or the Crystallography Open Database and relaxing it with the learned potential PET-OMat"}, "defect_in_r²SCAN+rVV10": {"supercell_vectors_Å": [[-6.035, -6.035, 6.035], [-6.035, 6.035, 6.035], [-6.035, 0.0, -12.07]], "the_16_nearest_atoms_from_the_guest_by_charge_Å": {"+1": [["Al", 1.55, 1.59, -1.58], ["Al", -1.58, -1.6, -1.58], ["Al", -1.6, 1.62, 1.57], ["Al", 1.61, -1.64, 1.57], ["Sb", 0.01, -0.01, 2.97], ["Sb", 3.01, 0.0, 0.0], ["Sb", -3.02, 0.0, 0.0], ["Sb", -0.02, 0.0, -3.03], ["Sb", 0.0, -3.04, 0.0], ["Sb", -0.01, 3.05, 0.0], ["Al", 1.58, 1.59, 4.44], ["Al", -1.57, -1.58, 4.45], ["Al", 4.46, 1.6, 1.56], ["Al", -4.46, 1.59, -1.58], ["Al", 4.47, -1.58, -1.59], ["Al", 1.57, -1.58, -4.48]], "0": [["Al", 1.54, 1.53, -1.53], ["Al", -1.57, -1.54, -1.53], ["Al", -1.56, 1.53, 1.57], ["Al", 1.55, -1.55, 1.57], ["Sb", -0.01, 3.01, 0.01], ["Sb", -0.01, -0.01, -3.01], ["Sb", -0.01, -3.01, 0.02], ["Sb", 3.02, -0.01, 0.01], ["Sb", -0.01, -0.01, 3.03], ["Sb", -3.04, -0.01, 0.02], ["Al", -1.59, 1.58, -4.44], ["Al", 1.58, -1.58, -4.44], ["Al", 1.57, -4.46, -1.56], ["Al", 4.45, 1.58, 1.59], ["Al", 4.46, -1.59, -1.58], ["Al", -1.59, 4.46, -1.56]]}}}, "notes": {"on all the methods": ["Charges from +4 to −4 were calculated, in a supercell of 48 atoms whose images lie 10.5 Å apart. There, at one mean-value k-point, away from Γ, VASP relaxed 166 defect structures with PBEsol, and then, with r²SCAN+rVV10, the best at each charge that the defect held. A relaxation stops, often at its first step in the second functional, once it is predicted to gain under 4 meV more in the first or 8 meV in the second (16 after its first step), and that gain is counted. One that runs out of steps may have up to 50 meV left. The size correction (after Kumagai and Oba) uses a static permittivity of 11.3. Of the structures in PBEsol, 96 began from random places, at charges of +2, +1, 0 and −1. An earlier best structure at each such charge was also relaxed further in PBEsol, towards a tolerance of 0.2 meV. Where PBEsol left other forms near the best there, the lowest few were relaxed in r²SCAN+rVV10 too. Last, five in PBEsol began from the best structure of a nearby charge. That stage found no clearly lower state that is counted.", "Only its likeliest places and some random ones were calculated, so a lower one may have been missed.", "A guest that takes a host atom's site, and leaves that atom between the others, can count as this defect too, but the search often misses such forms. The values aren't compared with those of the two as separate defects, which may cost less.", "Only the nearest neighbours are listed, so longer bonds may be left out.", "Every value leaves out spin–orbit coupling, which in r²SCAN+rVV10 narrows the host's gap by 0.18 eV (16%).", "The host was relaxed with its symmetry kept. On a coarser k-mesh that both codes took, VASP's gap with the supercell's PAW files differs from our DFT code's in HSE06 by +0.018 eV (+1.3%), and in DD-RSH-CAM by +0.088 eV (+6.0%). The conduction-band bottom is set by our DFT code's gap, so depths below it from VASP's cells would change by as much against VASP's own.", "DD-RSH-CAM's share of exact exchange comes from the electronic permittivity in r²SCAN, and wasn't made self-consistent. Fitted to the screening in the random-phase approximation on r²SCAN's bands, its inverse range is 1.16 Å⁻¹.", "The search can still miss a lower structure. In 91 settled defects of a random sample, twelve further random starting structures at each charge that they held lowered the least energy at some Fermi level by over 0.1 eV in 11, in r²SCAN's first supercell. The median of those falls was 0.4 eV (17% of the gap), and the largest 1.9 eV. Counting unstable charges too, 27 of 424 states fell by over 0.1 eV. This record's search had one more round than was tested there, and how often that still misses a structure wasn't measured.", "To scale any error here, 0.1 eV is 7% of this crystal's gap in HSE06. The tests and other runs of ours that the methods' notes cite mostly used earlier builds of the programs."], "on r²SCAN+rVV10": ["Aligned by the mean electrostatic potential, HSE06's valence-band top lies 0.26 eV below r²SCAN+rVV10's, and its conduction-band bottom 0.04 eV above r²SCAN+rVV10's, whose gap is 1.13 eV with the supercell's settings. Unless it is said below, a deep level stays put while those edges move, so its depth changes by that edge's shift.", "With r²SCAN+rVV10, VASP also relaxed the states that are stable or nearly so in a larger supercell, of 96 atoms whose images lie 14.8 Å apart, and corrected them likewise. That changed their energies by +0.03 eV at +2, −0.01 eV at +1 and +0.02 eV at 0. In that cell they and the perfect crystal were last relaxed with four k-points in place of one, which by itself changed their energies by up to 0.02 eV. The results include those changes, while the structures and the relaxation that follows a capture are the first cell's. Any other charge takes the change of the nearest one that was repeated. Counting from the valence-band top, the first cell alone gave (+2/+1) at 0.02 eV; (+1/0) at 1.12 eV.", "No negative state was found to be stable in the gap (though the crossing (0/−1) lies only 0.32 eV inside the conduction band).", "At a charge of +1, with three unpaired electrons and 97% of the atoms' spin on one Fe, it has 4 Al at 2.72 to 2.78 Å and 6 Sb at 2.97 to 3.05 Å. At a charge of 0, with two unpaired electrons and 98% of the atoms' spin on one Fe, it has 4 Al at 2.66 to 2.70 Å and 6 Sb at 3.01 to 3.04 Å.", "These energies put the crystal 26 meV per atom above its competing phases of other formulas, which is within the functional's error, so it is taken as level with them, which narrows the chemical potentials' range or fixes them. From its element at 0 K, whatever else that would form, it costs 0.10 eV less.", "At a charge of 0 the defect can capture a hole from the valence-band top, which frees 1.15 eV. The atoms then move, by 1.6 amu^½ Å in mass-weighted distance, and give 0.18 eV to phonons, so the emission peaks at 0.96 eV. Of that relaxation, 0.03 eV is the correction for the cell's size, mostly for the ions' polarisation beyond it. The motion and its forces are only those within the cell. By the forces that set off that motion, the phonons' mean energy is 27 meV, and so the Huang–Rhys factor is 6.7. That makes the band 0.16 eV wide at half its height in the cold, and 0.24 eV at 300 K. The two states' parabolas cross 1.3 eV up, which is the classical barrier to capture without light. Any error in HSE06's gap passes into these energies. Stiff modes rule the phonons' mean energy, so the Huang–Rhys factor is a lower bound. This isn't the light of a transition within Fe's own d or f shells, which wasn't calculated. In our tests of an earlier version of this method in GaN, emission peaks were 0.15 to 0.9 eV too low, or 4 to 26% of its gap.", "Where Fe has a partly filled d or f shell, its levels are less sure, since r²SCAN misplaces such a shell.", "With the Fermi level at the valence-band top, the formation energy is 8.10 eV at a charge of −3 and 10.80 eV at −4. By these runs those charges are never stable, and in a larger cell the defect may not keep them.", "At a charge of −1, where it isn't stable, the last carriers may be the band's own, which only so small a cell holds near the defect.", "The chemical potentials rest on energies at 0 K in r²SCAN+rVV10, by our DFT code, of the elements, the host and any competing phases, each relaxed within its symmetry and searched for lower magnetic states in small cells. Those phases were picked from lists of known and predicted crystals by earlier calculations and learned potentials' estimates, so one may have been missed. Unmeasured cells that seem to be only the host with a little of the guest weren't counted.", "The potentials depend on a compound of which our lists have no measured structure. If it isn't really so stable, the defect would usually cost less."], "on HSE06": ["Our DFT code then relaxed the perfect cell and ten of the defect's structures in HSE06, on the same lattice but without dispersion forces. The perfect cell's atoms moved by up to 0.01 Å, which gained 0.00 eV, and the defect's structures were given the same moves beforehand. The valence-band top and the gap of 1.42 eV are HSE06's by our DFT code for the crystal's own cell, whose atoms were relaxed likewise, but on a k-mesh and with its symmetry kept. That hardly changed the gap.", "A carrier is widely spread in the hybrid. Such an electron's level is less sure, and for interstitial 3d metals in Si has come out too shallow.", "At each structure's end our DFT code searched for a lower electronic state, with the net spin free. The atoms were held in that search, so it can miss a state that is lower only once they have moved. At a charge of +3 it found a state 0.17 eV lower, with a net moment of 3.0 μB, which isn't counted, since a carrier is in a band or a wide orbital there, which gains too much by exchange with itself in so small a cell. At a charge of −4 it found a state 0.23 eV lower, with a net moment of 0.0 μB, which isn't counted, since a carrier is in a band or a wide orbital there, which gains too much by exchange with itself in so small a cell.", "With r²SCAN+rVV10, VASP also relaxed the states that are stable or nearly so in a larger supercell, of 96 atoms whose images lie 14.8 Å apart, and corrected them likewise. That changed their energies by +0.03 eV at +2, −0.01 eV at +1 and +0.02 eV at 0. In that cell they and the perfect crystal were last relaxed with four k-points in place of one, which by itself changed their energies by up to 0.02 eV. HSE06 wasn't run in that cell, and its energies at those charges are given the same changes. Any other charge takes the change of the nearest one that was repeated.", "As the Fermi level rises through the gap, the defect's charge goes from +1 to 0. (+1/0) lies 1.38 eV above the valence-band top and 0.05 eV below the conduction-band bottom. No negative state was found to be stable in the gap (though the crossing (0/−1) lies only 0.32 eV inside the conduction band).", "Counting from the valence-band top, the study from r²SCAN+rVV10's energies, in the same gap, has (+1/0) at 1.15 eV.", "At a charge of +1, with three unpaired electrons and 95% of the atoms' spin on one Fe, it has 4 Al at 2.73 to 2.81 Å and 6 Sb at 2.97 to 3.04 Å. At a charge of 0, with four unpaired electrons and 75% of the atoms' spin on one Fe, it has 4 Al at 2.72 to 2.83 Å and 6 Sb at 2.97 to 3.04 Å.", "In HSE06 some of the charge is in a band at a charge of −3, so that state is left out.", "The defect's own relaxation in HSE06 gained 0.03 eV at +3, 0.01 eV at +2, 0.02 eV at +1, 0.01 eV at 0, 0.13 eV at −1, 0.03 eV at −2 and 0.02 eV at −4. At a charge of 0 a carrier has a wide orbital, which in so small a cell gains up to 0.10 eV too much by exchange with itself, so it may be bound that much less.", "Where Fe has a partly filled d or f shell, its levels are less sure, since its starting structures and spins come from semilocal functionals, and a hybrid too can misplace such a shell."], "on DD-RSH-CAM": ["Our DFT code then relaxed the perfect cell and ten of the defect's structures in DD-RSH-CAM, on the same lattice but without dispersion forces. The perfect cell's atoms hardly moved. The valence-band top and the gap of 1.47 eV are DD-RSH-CAM's by our DFT code for the crystal's own cell, whose atoms were relaxed likewise, but on a k-mesh and with its symmetry kept. That hardly changed the gap. DD-RSH-CAM's share of exact exchange falls from 100% at short range to 10% at long range, which is the inverse of the crystal's electronic permittivity, and is half way between at 0.4 Å.", "A carrier is widely spread in the hybrid. Such an electron's level is less sure, and for interstitial 3d metals in Si has come out too shallow.", "At each structure's end our DFT code searched for a lower electronic state, with the net spin free. The atoms were held in that search, so it can miss a state that is lower only once they have moved. At a charge of 0 the state that counts is that search's, with four unpaired electrons, and lies 0.25 eV below the state with two unpaired electrons from which the search began, which is part of its gain on relaxing.", "With r²SCAN+rVV10, VASP also relaxed the states that are stable or nearly so in a larger supercell, of 96 atoms whose images lie 14.8 Å apart, and corrected them likewise. That changed their energies by +0.03 eV at +2, −0.01 eV at +1 and +0.02 eV at 0. In that cell they and the perfect crystal were last relaxed with four k-points in place of one, which by itself changed their energies by up to 0.02 eV. DD-RSH-CAM wasn't run in that cell, and its energies at those charges are given the same changes. Any other charge takes the change of the nearest one that was repeated.", "As the Fermi level rises through the gap, the defect's charge goes from +2 to +1, then 0. (+2/+1) lies 0.81 eV above the valence-band top and 0.67 eV below the conduction-band bottom. (+1/0) lies 1.23 eV above the valence-band top and 0.25 eV below the conduction-band bottom. No negative state was found to be stable in the gap (though the crossing (0/−1) lies only 0.40 eV inside the conduction band).", "Counting from the valence-band top, the study from r²SCAN+rVV10's energies, in HSE06's gap of 1.4 eV, has (+1/0) at 1.15 eV. That puts (+1/0) 0.28 eV below HSE06's conduction-band bottom.", "At a charge of +2, with four unpaired electrons and 93% of the atoms' spin on one Fe, it has 4 Al at 2.81 to 2.87 Å and 6 Sb at 3.00 to 3.04 Å. At a charge of +1, with three unpaired electrons and 97% of the atoms' spin on one Fe, it has 4 Al at 2.74 to 2.82 Å and 6 Sb at 2.98 to 3.05 Å. At a charge of 0, with four unpaired electrons and 94% of the atoms' spin on one Fe, it has 4 Al at 2.89 to 2.91 Å and 6 Sb at 2.97 to 3.00 Å.", "In DD-RSH-CAM some of the charge is in a band at a charge of +3, −3 and −4, so those are left out.", "The defect's own relaxation in DD-RSH-CAM gained 0.04 eV at +2, 0.03 eV at +1, 0.44 eV at 0, 0.19 eV at −1 and 0.55 eV at −2. At a charge of 0 a carrier has a wide orbital, which in so small a cell gains up to 0.17 eV too much by exchange with itself, so it may be bound that much less.", "At a charge of +1 the defect can capture a hole from the valence-band top, which frees 0.81 eV. The atoms then move, by 1.5 amu^½ Å in mass-weighted distance, and give 0.14 eV to phonons, so the emission peaks at 0.67 eV. Of that relaxation, 0.03 eV is the correction for the cell's size, mostly for the ions' polarisation beyond it. The motion and its forces are only those within the cell. By the forces that set off that motion, the phonons' mean energy is 37 meV, and so the Huang–Rhys factor is 3.8. That makes the band 0.17 eV wide at half its height in the cold, and 0.21 eV at 300 K. The two states' parabolas cross 0.81 eV up, which is the classical barrier to capture without light. Any error in DD-RSH-CAM's gap passes into these energies. Stiff modes rule the phonons' mean energy, so the Huang–Rhys factor is a lower bound. This isn't the light of a transition within Fe's own d or f shells, which wasn't calculated. This hybrid's light, as it's calculated here, wasn't checked against measurement.", "Where Fe has a partly filled d or f shell, its levels are less sure, since its starting structures and spins come from semilocal functionals, and a hybrid too can misplace such a shell."]}, "run_times": ["HSE06 single point, with a search for lower states, in our DFT code (48 atoms): 426 s on 8 vCPUs (Intel Xeon).", "HSE06 relaxation, with a search for lower states, in our DFT code, 11 runs (48 to 49 atoms): 171 to 2,732 s each on 8 vCPUs (AMD EPYC, Intel Xeon).", "HSE06 band edges of the host in our DFT code, 2 runs (8 atoms): 25 to 30 s each on 16 vCPUs (Intel Xeon).", "HSE06 relaxation of the host's own cell in our DFT code (8 atoms): 12 s on 8 vCPUs (Intel Xeon).", "DD-RSH-CAM single point, with a search for lower states, in our DFT code, 2 runs (48 to 49 atoms): 364 to 2,257 s each on 8 vCPUs (Intel Xeon).", "DD-RSH-CAM relaxation, with a search for lower states, in our DFT code, 12 runs (48 to 49 atoms): 224 to 9,656 s each on 8 vCPUs (AMD EPYC, Intel Xeon).", "DD-RSH-CAM band edges of the host in our DFT code, 2 runs (8 atoms): 16 to 66 s each on 16 vCPUs (AMD EPYC, Intel Xeon).", "DD-RSH-CAM relaxation of the host's own cell in our DFT code (8 atoms): 22 s on 8 vCPUs (Intel Xeon).", "HSE06 single point of a reference in our DFT code (1 atoms): 43 s on 8 vCPUs (AMD EPYC).", "r²SCAN+rVV10 single point, with a search for lower states, in our DFT code, 3 runs (48 to 49 atoms): 71 to 446 s each on 8 vCPUs (Intel Xeon).", "r²SCAN+rVV10 single point of a reference in our DFT code (1 atoms): 4 s on 8 vCPUs (AMD EPYC)."]}